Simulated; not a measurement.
{"material": "YIr₂ on Ge(001)", "family": "metallic compounds on silicon and germanium", "design": {"semiconductor": "Ge", "face": "(001)", "contact": "YIr2"}, "name": "YIr₂ on Ge(001)", "semiconductor": "Ge", "semiconductor_face": "(001)", "contact": "YIr2", "contact_structure": "relaxed from COD 2310885", "contact_space_group": "Fd-3m", "spin": "none, so any magnetic order is left out", "terminating_element": null, "segregated_element": null, "method": "Periodic cells of alternating semiconductor and contact, each with two interfaces and its own orientation of the contact, which takes the strain. The learned potential PET-MAD chose each cell's endings and arrangement. Our DFT code then relaxed all but the semiconductor's middle in r²SCAN (PAW, 480 eV). A barrier joins r²SCAN's Fermi level to the bulk's HSE06 band edges through the electrostatic potential in that middle, with spin–orbit coupling in the valence edge. It and the interface energy are means of the cell's two interfaces. The interface energy is against the bulk semiconductor and the strained contact, whose strain energy is the learned potential's, at the chemical potentials given, which are in the middle of any range that is left free, and against the pure element for any added atoms. That with no reservoir has each cell at the potentials that favour it least, of those that the two crystals allow. A relaxation has settled once its forces are under 0.12 eV/Å and the next step promises under 0.03 eV, or once they are under 0.35 eV/Å and two steps have gained under 0.03 eV.", "check_against_measurements": {"summary": "This method failed its comparison with measurements on such contacts. Against published barriers of 12 compound contacts on Si and Ge, half of them sputtered nitrides and most with one reading, it was 0.30 eV off (root mean square). The difference between two contacts was 0.36 eV off, which is worse than the 0.26 eV of predicting none, and had the right sign in only 7 of 18 pairs that differ by 0.2 eV or more. Three of the nitrides, including the worst miss, had an amorphous layer at the interface, which the calculation lacks, but it fails without them too. SiGe and interface energies are unchecked. So these values are this method's, and aren't known to be a real contact's.", "properties": {}}, "known_limit": "In the comparison with measurements, six of the seven contacts on Ge whose electron barriers were calculated under 0.35 eV measure 0.49 to 0.60 eV. So a low calculated electron barrier on Ge, or a high one for holes, is probably not a real contact's.", "notes": ["every interface is clean and at 0 K; the search lets the outer 3 to 4 Å of each crystal mix, which for a reactive metal can take up most or all of the contact, as that may be only 11 Å thick", "the search is short and can miss the lowest arrangement, and the barriers have no image lowering or band bending", "the k-mesh is shifted to leave out the zone's centre, so states at a band's very edge aren't sampled; a negative barrier means that the Fermi level lies in the band, and its size is rough", "VASP supplied the band edges' small steps from the k-mesh to the true extrema, and the spin–orbit shift"], "caution": "Some of these results are doubtful; see the notes after them.", "electron_barrier_eV": 0.3, "hole_barrier_eV": 0.35, "hse06_band_gap_eV": 0.65, "interface_energy_J_per_m2": 0.37, "interface_energy_with_no_reservoir_J_per_m2": 1.15, "values_are": "means over the cells", "cells_without_a_result": 0, "barrier_standard_error_eV": 0.08, "barrier_standard_error_is": "from the 0.14 eV by which such a contact's cells usually scatter", "chemical_potentials_against_the_elements_eV": {"Ge": 0.0, "Y": -1.33, "Ir": -0.66}, "cells": [{"contact_face": "(111)", "contact_strains_percent": [6.5, 2.5], "area_angstrom2": 80.5, "formula": "Ge85Ir33Y22", "electron_barrier_eV": 0.27, "hole_barrier_eV": 0.38, "interface_energy_J_per_m2": 0.32, "rough_electron_barriers_at_the_semiconductors_upper_and_lower_faces_from_the_field_in_its_middle_eV": [0.2, 0.34], "k_mesh": [6, 2, 1], "largest_force_eV_per_angstrom": 0.027, "relaxation_settled": true, "thickest_mixed_layer_angstrom": 2.6, "contact_atoms": 55, "contact_atoms_over_3.6_angstrom_from_the_semiconductors": 27, "structure_from_the_learned_potential": {"lattice_angstrom": [[4.013, 4.013, 0.0], [-12.04, 8.027, 0.0], [1.215, 2.145, 36.995]], "species": ["Y", "Y", "Y", "Ir", "Ir", "Ir", "Ir", "Ir", "Ir", "Ir", "Ir", "Ir", "Y", "Y", "Y", "Ge", "Ge", "Ge", "Ge", "Ge", "Y", "Ge", "Ge", "Ge", "Ge", "Ge", "Y", "Ge", "Ge", "Ge", "Ge", "Ge", "Ge", "Ge", "Ge", "Ge", "Ge", "Ge", "Ge", "Ge", "Ge", "Ge", "Ge", "Ge", "Ge", "Ge", "Ge", "Ge", "Ge", "Ge", "Ge", "Ge", "Ge", "Ge", "Ge", "Ge", "Ge", "Ge", "Ge", "Ge", "Ge", "Ge", "Ge", "Ge", "Ge", "Ge", "Ge", "Ge", "Ge", "Ge", "Ge", "Ge", "Ge", "Ge", "Ge", "Ge", "Ge", "Ge", "Ge", "Ge", "Ge", "Ge", "Ge", "Ge", "Ge", "Ge", "Ge", "Ge", "Ge", "Ge", "Ge", "Ge", "Y", "Ge", "Ge", "Ge", "Ge", "Ge", "Y", "Ge", "Ge", "Ge", "Ge", "Ge", "Y", "Y", "Y", "Ir", "Ir", "Ir", "Ir", "Ir", "Ir", "Ir", "Ir", "Ir", "Y", "Y", "Y", "Ir", "Ir", "Ir", "Y", "Y", "Y", "Ir", "Ir", "Ir", "Ir", "Ir", "Ir", "Ir", "Ir", "Ir", "Y", "Y", "Y", "Ir", "Ir", "Ir"], "cartesian_positions_angstrom": [[-9.619, 9.76, -16.035], [-2.903, 3.059, -15.877], [-4.234, 8.42, -15.913], [-3.545, 5.751, -14.374], [-6.862, 9.137, -14.26], [-11.646, 7.812, -14.333], [-0.322, 2.326, -14.181], [-0.929, 5.086, -14.127], [-8.931, 7.061, -14.258], [-6.196, 6.487, -14.205], [1.819, 4.422, -14.139], [-5.609, 3.782, -14.146], [-9.522, 9.687, -12.952], [-2.99, 3.079, -12.711], [-4.265, 8.526, -12.707], [0.235, 3.83, -12.291], [-7.402, 7.619, -12.34], [-6.561, 10.739, -12.325], [-2.184, 6.265, -12.229], [-5.036, 5.394, -12.312], [-0.606, 0.723, -11.547], [-7.044, 6.22, -10.287], [1.922, 2.08, -10.182], [-2.581, 2.094, -9.897], [-5.573, 10.083, -9.986], [-1.078, 6.07, -9.891], [-4.017, 5.984, -9.692], [-5.972, 4.105, -8.619], [-6.111, 8.058, -8.668], [-9.981, 8.148, -8.648], [1.927, 3.978, -8.612], [-1.993, 4.012, -8.491], [4.013, 4.011, -7.225], [-4.03, 7.995, -7.17], [-8.041, 8.092, -7.121], [-4.038, 4.04, -7.022], [0.009, 3.958, -7.07], [-0.001, 1.943, -5.689], [-8.028, 6.032, -5.734], [-8.024, 10.082, -5.696], [0.004, 5.991, -5.674], [-4.014, 6.05, -5.648], [-6.02, 10.033, -4.257], [-2.007, 6.02, -4.257], [-6.02, 6.02, -4.257], [2.007, 2.007, -4.257], [-2.007, 2.007, -4.257], [-10.033, 8.027, -2.838], [-2.007, 8.027, -2.838], [-6.02, 8.027, -2.838], [2.007, 4.013, -2.838], [-2.007, 4.013, -2.838], [-4.013, 8.027, -1.419], [0.0, 4.013, -1.419], [-4.013, 4.013, -1.419], [-8.027, 8.027, -1.419], [4.013, 4.013, -1.419], [-8.027, 6.02, 0.0], [0.0, 6.02, 0.0], [-4.013, 6.02, 0.0], [-8.027, 10.033, 0.0], [0.0, 2.007, 0.0], [-2.007, 6.02, 1.419], [2.007, 2.007, 1.419], [-2.007, 2.007, 1.419], [-6.02, 6.02, 1.419], [-6.02, 10.033, 1.419], [-2.007, 8.027, 2.838], [2.007, 4.013, 2.838], [-2.007, 4.013, 2.838], [-6.02, 8.027, 2.838], [-10.033, 8.027, 2.838], [0.0, 4.013, 4.257], [-8.027, 8.027, 4.257], [4.013, 4.013, 4.257], [-4.013, 4.013, 4.257], [-4.013, 8.027, 4.257], [0.055, 6.03, 5.706], [-8.054, 10.022, 5.701], [-0.058, 2.008, 5.672], [-4.005, 6.017, 5.729], [-8.069, 6.02, 5.631], [-10.11, 9.997, 7.069], [-6.112, 5.997, 7.078], [-6.008, 10.034, 7.099], [-1.939, 5.972, 7.13], [-1.977, 2.042, 7.224], [2.027, 3.95, 8.501], [-2.082, 7.986, 8.542], [-6.03, 7.986, 8.599], [-9.981, 8.072, 8.591], [-1.891, 4.06, 8.739], [-8.237, 6.061, 9.901], [-8.02, 11.44, 9.809], [-4.138, 4.645, 9.888], [-4.004, 7.183, 10.032], [-7.833, 8.966, 10.127], [0.304, 4.362, 10.132], [-1.826, 5.192, 11.849], [-6.082, 9.642, 12.218], [0.394, 2.898, 12.209], [3.718, 3.808, 12.281], [-4.717, 4.089, 12.346], [-6.907, 6.472, 12.394], [-9.251, 8.684, 12.73], [-2.58, 1.887, 12.814], [-3.918, 7.569, 12.949], [-7.218, 10.73, 14.182], [2.098, 3.303, 14.064], [-0.606, 4.029, 14.199], [-6.542, 8.088, 14.21], [0.077, 1.348, 14.198], [-3.218, 4.685, 14.28], [-5.857, 5.355, 14.292], [-1.252, 6.65, 14.323], [-8.575, 6.112, 14.301], [-9.226, 8.742, 15.897], [-2.545, 2.034, 15.977], [-3.879, 7.368, 16.027], [3.629, 3.847, 16.319], [-6.975, 6.506, 16.382], [-1.64, 5.126, 16.414], [0.561, 2.943, 16.834], [-6.141, 9.657, 16.902], [-4.792, 4.261, 16.94], [-8.806, 10.304, 18.442], [-3.452, 8.978, 18.519], [-2.127, 3.606, 18.562], [2.537, 4.955, 18.505], [-8.158, 7.627, 18.483], [-2.79, 6.284, 18.536], [-10.828, 8.302, 18.427], [-5.486, 6.967, 18.519], [-0.117, 5.627, 18.567], [0.539, 2.953, 20.052], [-6.129, 9.649, 20.088], [-4.768, 4.296, 20.135], [-9.295, 8.769, 20.573], [-3.948, 7.381, 20.624], [-2.595, 2.082, 20.714]]}, "structure_relaxed_in_r2scan": {"lattice_angstrom": [[4.013, 4.013, 0.0], [-12.04, 8.027, 0.0], [1.251, 2.074, 36.911]], "species": ["Y", "Y", "Y", "Ir", "Ir", "Ir", "Ir", "Ir", "Ir", "Ir", "Ir", "Ir", "Y", "Y", "Y", "Ge", "Ge", "Ge", "Ge", "Ge", "Y", "Ge", "Ge", "Ge", "Ge", "Ge", "Y", "Ge", "Ge", "Ge", "Ge", "Ge", "Ge", "Ge", "Ge", "Ge", "Ge", "Ge", "Ge", "Ge", "Ge", "Ge", "Ge", "Ge", "Ge", "Ge", "Ge", "Ge", "Ge", "Ge", "Ge", "Ge", "Ge", "Ge", "Ge", "Ge", "Ge", "Ge", "Ge", "Ge", "Ge", "Ge", "Ge", "Ge", "Ge", "Ge", "Ge", "Ge", "Ge", "Ge", "Ge", "Ge", "Ge", "Ge", "Ge", "Ge", "Ge", "Ge", "Ge", "Ge", "Ge", "Ge", "Ge", "Ge", "Ge", "Ge", "Ge", "Ge", "Ge", "Ge", "Ge", "Ge", "Y", "Ge", "Ge", "Ge", "Ge", "Ge", "Y", "Ge", "Ge", "Ge", "Ge", "Ge", "Y", "Y", "Y", "Ir", "Ir", "Ir", "Ir", "Ir", "Ir", "Ir", "Ir", "Ir", "Y", "Y", "Y", "Ir", "Ir", "Ir", "Y", "Y", "Y", "Ir", "Ir", "Ir", "Ir", "Ir", "Ir", "Ir", "Ir", "Ir", "Y", "Y", "Y", "Ir", "Ir", "Ir"], "cartesian_positions_angstrom": [[-9.706, 9.786, -15.955], [-2.946, 3.073, -15.802], [-4.277, 8.46, -15.868], [-3.575, 5.775, -14.385], [-6.856, 9.181, -14.1], [-11.708, 7.811, -14.337], [-0.394, 2.346, -14.127], [-0.988, 5.111, -14.081], [-8.978, 7.077, -14.258], [-6.208, 6.521, -14.194], [1.792, 4.459, -14.171], [-5.64, 3.796, -14.084], [-9.552, 9.721, -12.873], [-3.064, 3.06, -12.614], [-4.316, 8.566, -12.608], [0.268, 3.875, -12.313], [-7.466, 7.584, -12.325], [-6.57, 10.848, -12.259], [-2.266, 6.298, -12.165], [-5.043, 5.402, -12.279], [-0.656, 0.77, -11.523], [-7.003, 6.154, -10.2], [1.801, 2.087, -10.138], [-2.579, 2.116, -9.803], [-5.546, 10.06, -9.976], [-1.062, 6.138, -9.856], [-3.992, 5.984, -9.708], [-5.977, 4.114, -8.561], [-6.123, 8.053, -8.655], [-9.966, 8.128, -8.633], [1.936, 3.978, -8.559], [-1.971, 4.068, -8.463], [4.033, 3.996, -7.203], [-4.043, 7.986, -7.154], [-8.044, 8.067, -7.099], [-4.013, 4.06, -7.004], [0.015, 3.971, -7.036], [-0.004, 1.94, -5.682], [-8.029, 6.03, -5.721], [-8.021, 10.067, -5.687], [0.007, 6.001, -5.662], [-4.016, 6.054, -5.631], [-6.02, 10.033, -4.257], [-2.007, 6.02, -4.257], [-6.02, 6.02, -4.257], [2.007, 2.007, -4.257], [-2.007, 2.007, -4.257], [-10.033, 8.027, -2.838], [-2.007, 8.027, -2.838], [-6.02, 8.027, -2.838], [2.007, 4.013, -2.838], [-2.007, 4.013, -2.838], [-4.013, 8.027, -1.419], [0.0, 4.013, -1.419], [-4.013, 4.013, -1.419], [-8.027, 8.027, -1.419], [4.013, 4.013, -1.419], [-8.027, 6.02, 0.0], [0.0, 6.02, 0.0], [-4.013, 6.02, 0.0], [-8.027, 10.033, 0.0], [0.0, 2.007, 0.0], [-2.007, 6.02, 1.419], [2.007, 2.007, 1.419], [-2.007, 2.007, 1.419], [-6.02, 6.02, 1.419], [-6.02, 10.033, 1.419], [-2.007, 8.027, 2.838], [2.007, 4.013, 2.838], [-2.007, 4.013, 2.838], [-6.02, 8.027, 2.838], [-10.033, 8.027, 2.838], [0.0, 4.013, 4.257], [-8.027, 8.027, 4.257], [4.013, 4.013, 4.257], [-4.013, 4.013, 4.257], [-4.013, 8.027, 4.257], [0.055, 6.026, 5.69], [-8.05, 10.025, 5.69], [-0.045, 2.009, 5.667], [-3.993, 6.016, 5.718], [-8.061, 6.02, 5.622], [-10.089, 10.034, 7.057], [-6.098, 5.983, 7.062], [-6.002, 10.046, 7.08], [-1.932, 5.978, 7.112], [-1.98, 2.04, 7.195], [2.056, 3.97, 8.505], [-2.062, 7.99, 8.513], [-6.008, 7.974, 8.552], [-9.938, 8.094, 8.534], [-1.879, 4.06, 8.697], [-8.4, 6.087, 9.946], [-7.966, 11.45, 9.817], [-4.116, 4.639, 9.864], [-3.933, 7.192, 9.984], [-7.759, 8.968, 10.107], [0.288, 4.324, 10.129], [-1.849, 5.214, 11.806], [-6.097, 9.658, 12.271], [0.358, 2.836, 12.233], [3.783, 4.083, 12.234], [-4.77, 4.115, 12.339], [-6.985, 6.55, 12.394], [-9.22, 8.766, 12.687], [-2.637, 1.91, 12.78], [-3.94, 7.654, 12.871], [-7.217, 10.87, 14.115], [2.133, 3.377, 13.971], [-0.669, 4.077, 14.168], [-6.604, 8.129, 14.252], [0.096, 1.444, 14.444], [-3.234, 4.718, 14.246], [-5.848, 5.438, 14.23], [-1.319, 6.684, 14.339], [-8.578, 6.142, 14.382], [-9.264, 8.757, 15.852], [-2.554, 2.054, 15.956], [-3.973, 7.353, 15.956], [3.536, 3.69, 16.377], [-7.045, 6.381, 16.429], [-1.766, 5.132, 16.4], [0.536, 3.003, 16.767], [-6.198, 9.715, 16.845], [-4.835, 4.238, 16.875], [-8.891, 10.221, 18.424], [-3.512, 8.918, 18.469], [-2.116, 3.58, 18.506], [2.615, 5.03, 18.486], [-8.046, 7.723, 18.476], [-2.73, 6.348, 18.525], [-10.871, 8.374, 18.415], [-5.489, 7.098, 18.481], [-0.167, 5.617, 18.57], [0.543, 2.927, 20.012], [-6.153, 9.67, 20.089], [-4.781, 4.257, 20.097], [-9.366, 8.59, 20.557], [-4.032, 7.218, 20.616], [-2.614, 1.997, 20.652]]}}, {"contact_face": "(311)", "contact_strains_percent": [6.5, -3.7], "area_angstrom2": 48.3, "formula": "Ge45Ir23Y15", "electron_barrier_eV": 0.39, "hole_barrier_eV": 0.27, "interface_energy_J_per_m2": 0.52, "depth_of_the_deepest_atom_whose_bonding_differs_from_the_bulks_angstrom": 4.4, "k_mesh": [6, 4, 1], "largest_force_eV_per_angstrom": 0.062, "relaxation_settled": true, "thickest_mixed_layer_angstrom": 3.2, "contact_atoms": 38, "contact_atoms_over_3.6_angstrom_from_the_semiconductors": 19, "structure_from_the_learned_potential": {"lattice_angstrom": [[4.013, 4.013, 0.0], [-8.027, 4.013, 0.0], [-2.835, 2.693, 35.417]], "species": ["Y", "Ir", "Ir", "Ir", "Y", "Ir", "Y", "Ir", "Ir", "Ir", "Y", "Ge", "Ge", "Ge", "Ge", "Ir", "Y", "Ge", "Ge", "Ge", "Ge", "Ge", "Ge", "Ge", "Ge", "Ge", "Ge", "Ge", "Ge", "Ge", "Ge", "Ge", "Ge", "Ge", "Ge", "Ge", "Ge", "Ge", "Ge", "Ge", "Ge", "Ge", "Ge", "Ge", "Ge", "Ge", "Ge", "Ge", "Ge", "Ge", "Ge", "Ge", "Ge", "Ge", "Y", "Y", "Ge", "Ge", "Ge", "Y", "Ir", "Ir", "Ge", "Y", "Ir", "Y", "Ir", "Ir", "Ir", "Y", "Ir", "Y", "Ir", "Ir", "Ir", "Y", "Ir", "Y", "Ir", "Ir", "Ir", "Y", "Ir"], "cartesian_positions_angstrom": [[-3.246, 3.278, -14.554], [-0.295, 2.349, -14.186], [-2.303, 6.354, -14.313], [1.713, 4.411, -14.146], [2.536, 1.478, -14.102], [-0.703, 4.686, -13.22], [4.043, 3.982, -12.419], [-1.142, 7.114, -11.982], [-3.085, 5.121, -11.995], [1.003, 3.177, -11.598], [-2.269, 2.309, -11.619], [2.655, 1.413, -11.158], [-0.703, 4.89, -10.759], [-0.041, 1.579, -9.871], [1.831, 3.64, -9.004], [-4.14, 4.052, -9.496], [-2.735, 6.561, -9.422], [-1.794, 3.504, -8.857], [1.998, 1.176, -8.237], [0.002, 4.022, -7.221], [-3.913, 3.998, -7.082], [3.925, 4.092, -7.18], [-3.989, 6.068, -5.699], [-0.013, 2.053, -5.698], [-0.008, 5.992, -5.704], [-2.007, 2.007, -4.257], [-2.007, 6.02, -4.257], [-6.02, 6.02, -4.257], [-2.007, 4.013, -2.838], [-6.02, 4.013, -2.838], [2.007, 4.013, -2.838], [0.0, 0.0, -1.419], [0.0, 4.013, -1.419], [-4.013, 4.013, -1.419], [0.0, 2.007, 0.0], [0.0, 6.02, 0.0], [-4.013, 6.02, 0.0], [-2.007, 6.02, 1.419], [2.007, 2.007, 1.419], [-2.007, 2.007, 1.419], [-6.02, 4.013, 2.838], [2.007, 4.013, 2.838], [-2.007, 4.013, 2.838], [0.0, 4.013, 4.257], [-4.013, 4.013, 4.257], [-8.027, 4.013, 4.257], [0.102, 6.03, 5.74], [-4.015, 6.013, 5.637], [-0.051, 2.003, 5.697], [-2.016, 5.932, 7.017], [-6.05, 5.91, 7.024], [-1.863, 2.01, 7.372], [1.781, 3.763, 8.604], [-6.124, 3.992, 8.557], [-0.087, 5.844, 9.111], [-3.94, 5.842, 9.253], [-1.772, 3.573, 9.836], [3.28, 4.27, 10.785], [-4.0, 3.738, 11.279], [0.707, 2.924, 11.599], [-2.296, 2.028, 11.831], [-4.513, 6.025, 12.164], [-6.273, 4.189, 12.369], [-1.457, 5.276, 12.492], [-0.608, 0.52, 13.296], [-3.81, 3.734, 14.277], [0.985, 4.862, 14.233], [-0.984, 2.915, 14.259], [-3.01, 6.872, 14.417], [-6.115, 6.054, 14.721], [-1.28, 5.283, 15.541], [-0.607, 0.513, 16.308], [0.268, 3.541, 16.565], [-5.71, 3.61, 16.668], [-3.701, 5.61, 16.663], [-2.803, 2.688, 17.005], [-6.063, 5.99, 17.786], [-1.346, 5.246, 18.571], [-4.436, 4.375, 18.984], [1.564, 4.335, 18.849], [-0.43, 2.338, 18.871], [-3.525, 7.456, 19.186], [-2.829, 2.653, 20.011]]}, "structure_relaxed_in_r2scan": {"lattice_angstrom": [[4.013, 4.013, 0.0], [-8.027, 4.013, 0.0], [-2.834, 2.71, 35.384]], "species": ["Y", "Ir", "Ir", "Ir", "Y", "Ir", "Y", "Ir", "Ir", "Ir", "Y", "Ge", "Ge", "Ge", "Ge", "Ir", "Y", "Ge", "Ge", "Ge", "Ge", "Ge", "Ge", "Ge", "Ge", "Ge", "Ge", "Ge", "Ge", "Ge", "Ge", "Ge", "Ge", "Ge", "Ge", "Ge", "Ge", "Ge", "Ge", "Ge", "Ge", "Ge", "Ge", "Ge", "Ge", "Ge", "Ge", "Ge", "Ge", "Ge", "Ge", "Ge", "Ge", "Ge", "Y", "Y", "Ge", "Ge", "Ge", "Y", "Ir", "Ir", "Ge", "Y", "Ir", "Y", "Ir", "Ir", "Ir", "Y", "Ir", "Y", "Ir", "Ir", "Ir", "Y", "Ir", "Y", "Ir", "Ir", "Ir", "Y", "Ir"], "cartesian_positions_angstrom": [[-3.256, 3.319, -14.553], [-0.309, 2.39, -14.252], [-2.255, 6.346, -14.338], [1.717, 4.444, -14.177], [2.525, 1.524, -14.057], [-0.622, 4.706, -13.158], [4.079, 4.015, -12.466], [-1.136, 7.137, -12.02], [-3.048, 5.196, -12.007], [1.231, 3.37, -11.318], [-2.139, 2.46, -11.641], [2.699, 1.403, -11.155], [-0.529, 5.084, -10.679], [0.054, 1.625, -9.934], [1.907, 3.641, -8.84], [-4.098, 4.004, -9.505], [-2.784, 6.568, -9.458], [-1.726, 3.517, -8.892], [2.023, 1.14, -8.264], [-0.0, 3.991, -7.179], [-3.946, 4.0, -7.082], [3.996, 4.035, -7.139], [-4.004, 6.025, -5.68], [-0.018, 2.025, -5.689], [-0.013, 5.987, -5.708], [-2.007, 2.007, -4.257], [-2.007, 6.02, -4.257], [-6.02, 6.02, -4.257], [-2.007, 4.013, -2.838], [-6.02, 4.013, -2.838], [2.007, 4.013, -2.838], [0.0, 0.0, -1.419], [0.0, 4.013, -1.419], [-4.013, 4.013, -1.419], [0.0, 2.007, 0.0], [0.0, 6.02, 0.0], [-4.013, 6.02, 0.0], [-2.007, 6.02, 1.419], [2.007, 2.007, 1.419], [-2.007, 2.007, 1.419], [-6.02, 4.013, 2.838], [2.007, 4.013, 2.838], [-2.007, 4.013, 2.838], [0.0, 4.013, 4.257], [-4.013, 4.013, 4.257], [-8.027, 4.013, 4.257], [0.103, 6.036, 5.736], [-4.017, 6.017, 5.619], [-0.046, 2.011, 5.689], [-2.017, 5.912, 6.979], [-6.044, 5.913, 7.016], [-1.86, 1.964, 7.379], [1.777, 3.745, 8.653], [-6.15, 3.964, 8.489], [-0.102, 5.842, 9.066], [-3.936, 5.794, 9.174], [-1.754, 3.516, 9.829], [3.432, 4.285, 10.764], [-3.989, 3.71, 11.22], [0.79, 2.949, 11.547], [-2.271, 2.021, 11.85], [-4.449, 5.989, 12.122], [-6.316, 4.136, 12.271], [-1.463, 5.244, 12.455], [-0.678, 0.471, 13.311], [-3.815, 3.695, 14.207], [0.906, 4.794, 14.182], [-0.998, 2.856, 14.297], [-2.965, 6.9, 14.404], [-6.112, 6.013, 14.661], [-1.285, 5.274, 15.552], [-0.614, 0.499, 16.276], [0.345, 3.58, 16.539], [-5.7, 3.608, 16.634], [-3.727, 5.588, 16.598], [-2.789, 2.716, 16.99], [-6.08, 5.96, 17.757], [-1.338, 5.272, 18.538], [-4.467, 4.387, 18.968], [1.539, 4.324, 18.85], [-0.406, 2.372, 18.857], [-3.541, 7.471, 19.166], [-2.804, 2.654, 19.965]]}}, {"contact_face": "(100)", "contact_strains_percent": [6.5, 6.5], "area_angstrom2": 64.4, "formula": "Ge67Ir28Y19", "electron_barrier_eV": 0.24, "hole_barrier_eV": 0.41, "interface_energy_J_per_m2": 0.29, "rough_electron_barriers_at_the_semiconductors_upper_and_lower_faces_from_the_field_in_its_middle_eV": [0.06, 0.42], "k_mesh": [4, 4, 1], "largest_force_eV_per_angstrom": 0.086, "relaxation_settled": true, "thickest_mixed_layer_angstrom": 2.7, "contact_atoms": 47, "contact_atoms_over_3.6_angstrom_from_the_semiconductors": 26, "structure_from_the_learned_potential": {"lattice_angstrom": [[8.027, 0.0, 0.0], [0.0, 8.027, 0.0], [-2.302, -3.484, 37.127]], "species": ["Ir", "Ir", "Ir", "Ir", "Y", "Y", "Ir", "Ir", "Ir", "Ir", "Ge", "Y", "Ge", "Ge", "Ge", "Y", "Ge", "Y", "Ge", "Ge", "Ge", "Ge", "Ge", "Ge", "Ge", "Ge", "Ge", "Ge", "Ge", "Ge", "Ge", "Ge", "Ge", "Ge", "Ge", "Ge", "Ge", "Ge", "Ge", "Ge", "Ge", "Ge", "Ge", "Ge", "Ge", "Ge", "Ge", "Ge", "Ge", "Ge", "Ge", "Ge", "Ge", "Ge", "Ge", "Ge", "Ge", "Ge", "Ge", "Ge", "Ge", "Ge", "Ge", "Ge", "Ge", "Ge", "Ge", "Ge", "Ge", "Ge", "Y", "Y", "Ge", "Ge", "Ge", "Ge", "Ge", "Ge", "Ge", "Ge", "Ge", "Ge", "Y", "Y", "Ir", "Ir", "Ir", "Ir", "Y", "Y", "Ir", "Ir", "Ir", "Ir", "Y", "Y", "Ir", "Ir", "Ir", "Ir", "Y", "Y", "Ir", "Ir", "Ir", "Ir", "Y", "Y", "Ir", "Ir", "Ir", "Ir", "Y", "Y"], "cartesian_positions_angstrom": [[1.597, 2.203, -15.709], [3.682, 8.166, -15.454], [7.715, 4.157, -15.563], [5.69, 6.193, -15.589], [4.536, 3.023, -14.827], [0.759, 7.251, -14.728], [3.694, 5.992, -13.872], [5.878, 0.082, -13.777], [7.741, 2.098, -13.669], [1.713, 4.05, -13.598], [2.158, 1.591, -13.399], [6.598, 5.187, -12.983], [5.68, 2.23, -12.308], [1.52, 6.082, -12.166], [3.759, 4.195, -12.066], [3.88, 7.897, -11.839], [0.479, 3.244, -11.532], [7.712, 0.241, -11.329], [5.54, 5.984, -10.098], [2.515, 2.086, -10.077], [2.692, 5.939, -9.869], [5.296, 1.99, -9.831], [2.046, 0.023, -8.616], [5.972, 7.959, -8.566], [5.904, 4.054, -8.582], [2.128, 3.971, -8.501], [8.016, 4.008, -7.232], [8.039, 8.019, -7.177], [3.994, 0.019, -7.079], [4.041, 4.03, -6.988], [4.01, 6.054, -5.644], [4.019, 2.004, -5.643], [0.0, 6.001, -5.729], [-0.002, 2.016, -5.731], [6.02, 2.007, -4.257], [6.02, 6.02, -4.257], [2.007, 2.007, -4.257], [2.007, 6.02, -4.257], [6.02, 4.013, -2.838], [6.02, 8.027, -2.838], [2.007, 4.013, -2.838], [2.007, 8.027, -2.838], [0.0, 0.0, -1.419], [0.0, 4.013, -1.419], [4.013, 0.0, -1.419], [4.013, 4.013, -1.419], [0.0, 2.007, 0.0], [0.0, 6.02, 0.0], [4.013, 2.007, 0.0], [4.013, 6.02, 0.0], [2.007, 6.02, 1.419], [2.007, 2.007, 1.419], [6.02, 6.02, 1.419], [6.02, 2.007, 1.419], [2.007, 8.027, 2.838], [2.007, 4.013, 2.838], [6.02, 8.027, 2.838], [6.02, 4.013, 2.838], [4.013, 4.013, 4.257], [4.013, 0.0, 4.257], [8.027, 4.013, 4.257], [8.027, 0.0, 4.257], [3.98, 6.032, 5.698], [4.068, 1.991, 5.689], [8.079, 6.004, 5.688], [7.989, 2.019, 5.7], [2.047, 2.006, 7.14], [6.062, 6.012, 7.144], [5.988, 1.921, 7.295], [1.977, 5.943, 7.288], [4.039, 7.853, 8.392], [8.042, 3.84, 8.394], [5.202, 4.12, 8.6], [1.197, 0.114, 8.598], [2.8, 3.87, 8.819], [6.826, 7.858, 8.838], [4.178, 1.709, 10.555], [0.159, 5.734, 10.549], [3.488, 6.553, 10.979], [7.496, 2.532, 10.978], [5.38, 4.71, 11.105], [1.37, 0.698, 11.104], [2.268, 3.73, 11.836], [6.284, 7.739, 11.854], [5.34, 2.605, 12.481], [1.327, 6.619, 12.478], [7.38, 4.621, 12.65], [3.365, 0.609, 12.659], [4.338, 5.669, 13.75], [0.347, 1.67, 13.749], [3.418, 2.674, 14.434], [7.439, 6.681, 14.433], [5.369, 0.704, 14.477], [1.365, 4.709, 14.46], [6.367, 3.664, 15.377], [2.363, 7.687, 15.388], [5.426, 6.701, 16.226], [1.42, 2.701, 16.253], [7.388, 0.631, 16.246], [3.354, 4.641, 16.276], [0.369, 5.668, 17.111], [4.353, 1.698, 17.135], [1.394, 0.675, 18.012], [5.404, 4.675, 18.004], [3.396, 6.689, 17.994], [7.407, 2.682, 17.984], [2.356, 3.691, 18.953], [6.364, 7.715, 18.831], [1.355, 6.649, 19.726], [5.415, 2.658, 19.794], [3.417, 0.648, 19.802], [7.43, 4.675, 19.772], [4.416, 5.687, 20.632], [0.319, 1.659, 20.64]]}, "structure_relaxed_in_r2scan": {"lattice_angstrom": [[8.027, 0.0, 0.0], [0.0, 8.027, 0.0], [-2.319, -3.444, 37.116]], "species": ["Ir", "Ir", "Ir", "Ir", "Y", "Y", "Ir", "Ir", "Ir", "Ir", "Ge", "Y", "Ge", "Ge", "Ge", "Y", "Ge", "Y", "Ge", "Ge", "Ge", "Ge", "Ge", "Ge", "Ge", "Ge", "Ge", "Ge", "Ge", "Ge", "Ge", "Ge", "Ge", "Ge", "Ge", "Ge", "Ge", "Ge", "Ge", "Ge", "Ge", "Ge", "Ge", "Ge", "Ge", "Ge", "Ge", "Ge", "Ge", "Ge", "Ge", "Ge", "Ge", "Ge", "Ge", "Ge", "Ge", "Ge", "Ge", "Ge", "Ge", "Ge", "Ge", "Ge", "Ge", "Ge", "Ge", "Ge", "Ge", "Ge", "Y", "Y", "Ge", "Ge", "Ge", "Ge", "Ge", "Ge", "Ge", "Ge", "Ge", "Ge", "Y", "Y", "Ir", "Ir", "Ir", "Ir", "Y", "Y", "Ir", "Ir", "Ir", "Ir", "Y", "Y", "Ir", "Ir", "Ir", "Ir", "Y", "Y", "Ir", "Ir", "Ir", "Ir", "Y", "Y", "Ir", "Ir", "Ir", "Ir", "Y", "Y"], "cartesian_positions_angstrom": [[1.649, 2.132, -15.667], [3.79, 8.064, -15.597], [7.693, 4.102, -15.595], [5.745, 6.101, -15.601], [4.471, 2.968, -14.787], [0.796, 7.332, -14.655], [3.707, 5.984, -13.941], [5.832, 0.1, -13.862], [7.71, 2.116, -13.653], [1.696, 4.071, -13.567], [2.096, 1.65, -13.26], [6.632, 5.142, -13.018], [5.654, 2.179, -12.33], [1.485, 6.093, -12.146], [3.724, 4.28, -12.062], [3.892, 7.854, -11.872], [0.483, 3.214, -11.49], [7.74, 0.276, -11.268], [5.49, 6.011, -10.094], [2.498, 2.044, -10.054], [2.697, 5.937, -9.868], [5.256, 1.974, -9.86], [2.058, 0.007, -8.588], [6.003, 7.959, -8.563], [5.888, 4.05, -8.61], [2.105, 3.955, -8.512], [7.998, 4.014, -7.235], [8.049, 8.029, -7.139], [4.017, 0.017, -7.084], [4.028, 4.022, -7.007], [4.012, 6.046, -5.652], [4.022, 2.0, -5.647], [-0.004, 6.0, -5.725], [-0.003, 2.031, -5.723], [6.02, 2.007, -4.257], [6.02, 6.02, -4.257], [2.007, 2.007, -4.257], [2.007, 6.02, -4.257], [6.02, 4.013, -2.838], [6.02, 8.027, -2.838], [2.007, 4.013, -2.838], [2.007, 8.027, -2.838], [0.0, 0.0, -1.419], [0.0, 4.013, -1.419], [4.013, 0.0, -1.419], [4.013, 4.013, -1.419], [0.0, 2.007, 0.0], [0.0, 6.02, 0.0], [4.013, 2.007, 0.0], [4.013, 6.02, 0.0], [2.007, 6.02, 1.419], [2.007, 2.007, 1.419], [6.02, 6.02, 1.419], [6.02, 2.007, 1.419], [2.007, 8.027, 2.838], [2.007, 4.013, 2.838], [6.02, 8.027, 2.838], [6.02, 4.013, 2.838], [4.013, 4.013, 4.257], [4.013, 0.0, 4.257], [8.027, 4.013, 4.257], [8.027, 0.0, 4.257], [3.97, 6.035, 5.723], [4.139, 1.994, 5.672], [8.151, 6.006, 5.674], [7.982, 2.021, 5.72], [2.105, 1.963, 7.083], [6.12, 5.972, 7.088], [5.997, 1.865, 7.349], [1.982, 5.884, 7.354], [4.185, 7.758, 8.436], [8.197, 3.741, 8.44], [5.336, 4.116, 8.606], [1.315, 0.111, 8.603], [2.97, 3.626, 8.898], [6.981, 7.626, 8.912], [4.218, 1.658, 10.529], [0.205, 5.676, 10.527], [3.456, 6.598, 11.007], [7.458, 2.581, 11.006], [5.38, 4.708, 11.13], [1.359, 0.69, 11.122], [2.282, 3.717, 11.807], [6.298, 7.724, 11.822], [5.322, 2.594, 12.498], [1.307, 6.611, 12.502], [7.384, 4.657, 12.686], [3.353, 0.656, 12.684], [4.304, 5.711, 13.739], [0.32, 1.7, 13.736], [3.374, 2.759, 14.41], [7.385, 6.767, 14.414], [5.38, 0.665, 14.467], [1.4, 4.684, 14.45], [6.332, 3.679, 15.305], [2.33, 7.711, 15.328], [5.438, 6.742, 16.281], [1.425, 2.728, 16.281], [7.335, 0.626, 16.304], [3.318, 4.627, 16.332], [0.352, 5.677, 17.088], [4.357, 1.704, 17.107], [1.384, 0.677, 17.979], [5.415, 4.651, 17.947], [3.368, 6.717, 17.947], [7.39, 2.716, 17.938], [2.337, 3.672, 18.957], [6.354, 7.717, 18.892], [1.365, 6.698, 19.728], [5.476, 2.701, 19.844], [3.361, 0.62, 19.816], [7.356, 4.668, 19.79], [4.414, 5.713, 20.627], [0.251, 1.658, 20.66]]}}], "notes_on_the_results": {"notes": ["at electron barriers under 0.28 eV the Fermi level is inside r²SCAN's own conduction band, whose electrons may hold the barrier up", "in all of its cells the two crystals have mixed, so the interface isn't abrupt: the barrier there is that of the mixed layer found, and not of the contact's own crystal and face, and the interface energy includes the heat of that reaction, as far as this thin cell and short search let it go", "the search could add or remove atoms at the chemical potentials given, as if from a reservoir, and the interface energy includes what that gained; had the two crystals been their only source, with pure elements left over, the same cells would give 1.15 J/m², or less if those elements reacted in turn"]}, "run_times": ["structure search with the learned potential PET-MAD, 3 runs (83 to 140 atoms): 406 to 552 s each on 16 vCPUs (AMD EPYC, Intel Xeon).", "r²SCAN relaxation in our DFT code, 3 runs (83 to 140 atoms): 164 to 697 s each on 16 vCPUs (Intel Xeon).", "r²SCAN single point in our DFT code (140 atoms): 1,945 s on 16 vCPUs (Intel Xeon).", "r²SCAN single point in our DFT code, 2 runs (83 to 114 atoms): 165 to 236 s each on 16 vCPUs (Intel Xeon)."]}